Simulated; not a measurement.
{"material": "amorphous SiO₂/largely crystalline HfO₂ with an oxide layer of 75% Ca and 25% P", "family": "dipole layers between amorphous silica and largely crystalline hafnia", "design": {"dopant": "P", "codopant": "Ca", "share": 75}, "added_cations_1e14_per_cm2": {"Ca": 5.44, "P": 1.81}, "method": "Learned potentials made this structure. NEP89 quenched the two films, and PET-MAD relaxed them, and then, with every mass set to 25 u, melted the middle of the stack at 5000 K, held it at 3200 K for 4.5 ps, cooled it to 1400 K in 9 ps and then to 100 K, and relaxed it. r²SCAN at 500 eV (PAW, Γ point, dipole correction) then relaxed it for up to 12 steps, towards 0.12 eV/Å. Atoms tagged 0 stayed where the potentials put them, and those tagged 2 moved as one body. The undoped stacks' and crystalline oxides' values were calculated beforehand in the DFT code, with the same PAW files. A threshold shift is the vacuum step of a blank, which is the same stack with a layer of HfO₂, less this stack's. In trials with P alone, no chain of bonds joined the silica to the hafnia in 3 of 16 cells. The shift of such a cell is that of two separate faces with the oxide between them, and not of a bonded gate stack.", "check_against_measurements": "This method missed its check: for six elements, differences between mean shifts were 0.32 V off, where 0.25 was allowed and predicting no change gives 0.44. That supports a large change's direction, and not its size. The other quantities are unchecked. No measured shift was compared for Ca. No measured shift was compared for P.", "limits": "There is no silicon channel, gate metal or fixed charge, and the layer was put at the interface by hand. The potentials have no explicit long-range electrostatics. PET-MAD's energies favour large dipoles more than r²SCAN's do, so it probably exaggerates differences between layers. The slab's free faces can set its gap. The melt's height is fixed by an assumed volume for each oxide, which the added thickness mostly repeats.", "note": "This is one small glass. Its step scatters from glass to glass by 0.6 to 1.2 V, depending on the layer, so only the mean of many is a prediction. A state's shares are as the DFT code divides it among the atoms, and another division would give other shares.", "zero_of_the_shifts": "The blank only adds HfO₂ to HfO₂, which should shift nothing, yet its vacuum step lies 0.26 ± 0.05 V from that of the stack with no layer, for an unknown cause. So the zero of these shifts is unsure by about that much, and those from the blank were mostly more negative than the measured ones.", "threshold_shift_of_all_cells_V": {"mean": -0.69, "standard_error": 0.088, "cells": 128, "mean_from_the_stack_with_no_layer": -0.425}, "r2SCAN": {"vacuum_step_hafnia_less_silica_eV": -0.485, "slab_gap_eV": 3.7, "highest_filled_state_shares": {"O": 0.95, "Si": 0.02, "Hf": 0.01, "Ca": 0.02, "P": 0.0}, "lowest_empty_state_shares": {"O": 0.57, "Si": 0.42, "Hf": 0.0, "Ca": 0.01, "P": 0.0}, "threshold_shift_V": -0.866, "largest_force_left_eV_per_angstrom": 0.057, "dopants": {"Ca": {"effective_coordination_number": 5.08, "oxygen_bond_angstrom": 2.379, "share_of_its_oxygens_on_Si": 0.48, "share_of_its_oxygens_on_Hf": 0.56}, "P": {"effective_coordination_number": 3.91, "oxygen_bond_angstrom": 1.539, "share_of_its_oxygens_on_Si": 0.38, "share_of_its_oxygens_on_Hf": 0.12}}, "Si_O_Si_bridges": 39, "oxygens_on_one_Si": 17, "O_O_bonds": 0}, "structure_from_the_learned_potentials": {"cell_angstrom": [10.5, 10.5, 29.0], "elements": "O O O O Si O O Si O Si O Si O O O O O Si Si O O Si Si Si O Si O O O Si O O O Si Si O O O Si O Si O O Si O Si O O Si O O O O O Si O O O O O O Si O Si Si O O O Si O O Si O O Hf O O O O O Hf O Hf Hf O O O Hf Hf O Hf Hf O O Hf Hf O O O O O O O O O Hf O O Hf Hf O O O O O O O Hf O O O Hf Hf Hf O Hf Hf O O O Hf O O O Hf O O O Hf O Hf O Hf O O O O O Ca O O O O Ca Ca Ca P O Ca P O Ca O", "tags": "1110101011001110101010100111111101010000011100000000000110011100111100011122121222121121222221111111221212212122121121211121112222122112211121221111111111111111111", "positions_angstrom": [[2.777, 5.476, 11.415], [8.288, 7.185, 10.071], [0.382, 1.381, 15.578], [5.884, 2.443, 5.549], [0.076, 2.821, 14.993], [0.564, 1.267, 5.464], [6.767, 4.452, 15.807], [8.22, 1.629, 8.35], [8.916, 3.034, 12.135], [3.989, 5.203, 10.376], [4.979, 0.571, 7.315], [3.121, 4.092, 7.732], [7.214, 0.9, 11.911], [0.517, 9.376, 9.754], [1.082, 7.396, 12.232], [8.508, 2.124, 5.31], [9.681, 0.429, 11.564], [9.2, 8.319, 5.927], [1.455, 8.23, 9.1], [8.0, 7.351, 5.321], [5.571, 1.166, 9.706], [5.835, 0.018, 8.568], [7.368, 8.002, 15.054], [1.862, 1.843, 8.827], [3.276, 1.653, 5.681], [4.414, 7.797, 9.116], [8.396, 2.043, 9.862], [3.206, 5.028, 8.992], [0.094, 5.054, 11.528], [1.29, 6.165, 11.243], [8.94, 2.939, 14.99], [1.057, 6.751, 9.694], [7.012, 6.582, 7.598], [9.932, 4.164, 12.761], [3.934, 6.487, 6.219], [3.021, 8.473, 9.616], [9.583, 1.3, 7.546], [5.411, 6.386, 5.525], [4.66, 1.943, 6.499], [0.157, 7.94, 5.277], [6.974, 6.236, 5.996], [1.812, 10.397, 11.844], [3.162, 2.011, 9.806], [8.59, 1.625, 11.41], [1.915, 0.639, 7.735], [9.534, 1.0, 5.943], [1.792, 3.168, 7.864], [2.84, 7.321, 5.36], [8.152, 7.243, 8.558], [7.395, 0.229, 8.161], [2.162, 9.77, 5.474], [4.149, 7.168, 7.661], [7.429, 4.682, 5.678], [3.195, 5.057, 6.444], [1.643, 8.293, 5.857], [7.961, 6.792, 16.014], [4.847, 6.605, 10.163], [9.048, 9.944, 5.676], [7.467, 2.858, 7.591], [5.895, 7.401, 14.552], [4.86, 3.84, 10.596], [5.931, 3.211, 16.349], [4.41, 3.12, 7.588], [1.981, 0.748, 6.09], [4.597, 2.201, 10.512], [0.707, 1.506, 9.876], [5.554, 8.972, 8.967], [9.251, 5.266, 13.772], [7.337, 3.072, 5.983], [9.196, 7.953, 7.53], [1.437, 8.235, 7.454], [0.642, 0.154, 10.837], [8.807, 3.536, 17.82], [7.216, 5.932, 19.094], [2.207, 0.519, 23.295], [0.454, 6.917, 23.719], [4.332, 6.644, 16.433], [2.21, 9.766, 21.71], [7.444, 0.614, 19.926], [5.708, 9.773, 21.707], [9.206, 0.52, 23.293], [5.707, 7.246, 21.908], [9.246, 10.045, 19.563], [5.707, 0.523, 23.291], [0.444, 4.095, 15.987], [8.968, 0.77, 17.868], [5.707, 1.996, 21.901], [7.472, 1.963, 18.41], [7.458, 8.36, 22.191], [7.458, 4.477, 23.664], [5.707, 5.772, 23.296], [0.459, 3.105, 22.193], [3.958, 4.476, 23.667], [2.446, 3.457, 18.014], [7.602, 7.628, 17.964], [3.919, 2.048, 18.446], [2.121, 8.593, 18.112], [3.974, 3.38, 20.079], [4.106, 5.858, 19.481], [5.773, 3.45, 18.065], [0.457, 4.475, 23.664], [9.208, 7.241, 21.898], [0.439, 8.598, 20.091], [7.46, 6.92, 23.718], [7.498, 8.594, 19.927], [7.458, 3.109, 22.19], [2.207, 7.238, 21.904], [5.622, 8.387, 18.138], [3.956, 8.358, 22.194], [9.261, 4.674, 19.466], [7.458, 9.727, 23.666], [0.456, 9.725, 23.661], [9.492, 5.991, 17.811], [2.207, 1.988, 21.903], [0.46, 0.596, 19.667], [3.924, 8.595, 20.041], [3.955, 6.918, 23.723], [5.758, 4.704, 19.671], [9.208, 1.991, 21.903], [0.401, 3.451, 19.896], [0.607, 3.29, 13.505], [2.146, 4.684, 19.549], [3.957, 3.109, 22.192], [3.772, 7.435, 18.287], [2.078, 6.081, 17.946], [2.192, 10.088, 19.57], [2.207, 5.769, 23.296], [5.707, 4.524, 21.709], [3.956, 1.668, 23.719], [3.958, 9.726, 23.668], [8.782, 4.779, 15.938], [7.456, 1.67, 23.716], [9.205, 9.769, 21.708], [2.528, 0.774, 17.911], [5.681, 9.902, 19.637], [9.208, 4.518, 21.706], [0.457, 1.666, 23.722], [0.439, 5.924, 19.928], [0.473, 7.314, 18.504], [9.366, 8.601, 18.055], [9.207, 5.771, 23.29], [7.495, 3.42, 20.06], [0.458, 8.354, 22.19], [2.209, 4.517, 21.711], [4.856, 1.763, 12.071], [3.947, 0.647, 19.994], [6.886, 1.892, 16.379], [7.196, 9.162, 16.203], [0.536, 2.011, 17.822], [8.288, 8.476, 13.868], [5.601, 0.786, 18.139], [6.059, 0.74, 14.056], [5.195, 9.778, 12.155], [2.996, 8.775, 12.646], [2.719, 4.695, 16.042], [5.247, 0.033, 15.968], [5.811, 0.578, 12.578], [4.381, 2.851, 16.112], [8.598, 0.604, 15.48], [4.395, 7.367, 15.034], [3.944, 8.829, 15.152], [9.262, 7.299, 12.336], [3.537, 6.577, 14.087]]}, "structure_after_r2SCAN": {"cell_angstrom": [10.5, 10.5, 29.0], "elements": "O O O O Si O O Si O Si O Si O O O O O Si Si O O Si Si Si O Si O O O Si O O O Si Si O O O Si O Si O O Si O Si O O Si O O O O O Si O O O O O O Si O Si Si O O O Si O O Si O O Hf O O O O O Hf O Hf Hf O O O Hf Hf O Hf Hf O O Hf Hf O O O O O O O O O Hf O O Hf Hf O O O O O O O Hf O O O Hf Hf Hf O Hf Hf O O O Hf O O O Hf O O O Hf O Hf O Hf O O O O O Ca O O O O Ca Ca Ca P O Ca P O Ca O", "tags": "1110101011001110101010100111111101010000011100000000000110011100111100011122121222121121222221111111221212212122121121211121112222122112211121221111111111111111111", "positions_angstrom": [[2.759, 5.48, 11.404], [8.284, 7.18, 10.069], [0.451, 1.427, 15.46], [5.884, 2.443, 5.549], [0.116, 2.866, 14.894], [0.564, 1.267, 5.464], [6.798, 4.497, 15.685], [8.22, 1.629, 8.35], [8.886, 3.06, 12.093], [3.981, 5.212, 10.38], [4.979, 0.571, 7.315], [3.121, 4.092, 7.732], [7.191, 0.917, 11.874], [0.509, 9.388, 9.746], [1.075, 7.406, 12.21], [8.508, 2.124, 5.31], [9.666, 0.448, 11.553], [9.2, 8.319, 5.927], [1.459, 8.25, 9.096], [8.0, 7.351, 5.321], [5.567, 1.182, 9.689], [5.835, 0.018, 8.568], [7.406, 8.063, 14.958], [1.862, 1.843, 8.827], [3.276, 1.653, 5.681], [4.407, 7.805, 9.113], [8.398, 2.055, 9.851], [3.208, 5.023, 8.992], [0.069, 5.084, 11.451], [1.281, 6.182, 11.216], [8.982, 2.974, 14.911], [1.07, 6.765, 9.667], [7.012, 6.582, 7.598], [9.914, 4.193, 12.688], [3.934, 6.487, 6.219], [3.022, 8.501, 9.601], [9.583, 1.3, 7.546], [5.411, 6.386, 5.525], [4.66, 1.943, 6.499], [0.157, 7.94, 5.277], [6.974, 6.236, 5.996], [1.794, 10.418, 11.841], [3.156, 2.017, 9.8], [8.573, 1.637, 11.398], [1.915, 0.639, 7.735], [9.534, 1.0, 5.943], [1.792, 3.168, 7.864], [2.84, 7.321, 5.36], [8.152, 7.243, 8.558], [7.395, 0.229, 8.161], [2.162, 9.77, 5.474], [4.149, 7.168, 7.661], [7.429, 4.682, 5.678], [3.195, 5.057, 6.444], [1.643, 8.293, 5.857], [7.982, 6.849, 15.912], [4.835, 6.613, 10.156], [9.048, 9.944, 5.676], [7.467, 2.858, 7.591], [5.938, 7.472, 14.428], [4.852, 3.849, 10.598], [5.955, 3.259, 16.225], [4.41, 3.12, 7.588], [1.981, 0.748, 6.09], [4.592, 2.212, 10.499], [0.701, 1.513, 9.868], [5.555, 8.972, 8.955], [9.242, 5.306, 13.687], [7.337, 3.072, 5.983], [9.196, 7.953, 7.53], [1.437, 8.235, 7.454], [0.628, 0.164, 10.833], [8.833, 3.599, 17.706], [7.236, 6.003, 18.956], [2.236, 0.592, 23.169], [0.484, 6.99, 23.593], [4.408, 6.672, 16.32], [2.24, 9.838, 21.585], [7.478, 0.686, 19.814], [5.737, 9.846, 21.581], [9.235, 0.593, 23.167], [5.737, 7.319, 21.782], [9.284, 10.119, 19.443], [5.736, 0.595, 23.166], [0.484, 4.145, 15.873], [9.003, 0.845, 17.751], [5.736, 2.069, 21.776], [7.502, 2.032, 18.299], [7.487, 8.432, 22.065], [7.487, 4.55, 23.538], [5.736, 5.845, 23.17], [0.488, 3.178, 22.067], [3.988, 4.549, 23.542], [2.486, 3.532, 17.902], [7.604, 7.715, 17.862], [3.948, 2.118, 18.35], [2.151, 8.665, 17.98], [4.013, 3.462, 19.957], [4.15, 5.935, 19.339], [5.803, 3.521, 17.933], [0.486, 4.548, 23.538], [9.237, 7.314, 21.772], [0.473, 8.674, 19.961], [7.49, 6.992, 23.592], [7.516, 8.665, 19.797], [7.487, 3.182, 22.064], [2.236, 7.311, 21.779], [5.63, 8.497, 18.006], [3.985, 8.43, 22.069], [9.301, 4.742, 19.344], [7.487, 9.8, 23.54], [0.485, 9.798, 23.536], [9.542, 6.038, 17.679], [2.236, 2.061, 21.777], [0.494, 0.67, 19.548], [3.945, 8.667, 19.91], [3.984, 6.991, 23.597], [5.791, 4.77, 19.547], [9.238, 2.064, 21.777], [0.433, 3.528, 19.759], [0.617, 3.335, 13.394], [2.182, 4.766, 19.424], [3.986, 3.181, 22.067], [3.801, 7.51, 18.162], [2.118, 6.153, 17.818], [2.22, 10.152, 19.446], [2.236, 5.841, 23.17], [5.736, 4.597, 21.583], [3.986, 1.741, 23.593], [3.988, 9.799, 23.542], [8.803, 4.832, 15.857], [7.485, 1.742, 23.59], [9.234, 9.842, 21.582], [2.571, 0.84, 17.791], [5.704, 9.986, 19.528], [9.237, 4.591, 21.581], [0.486, 1.739, 23.596], [0.474, 6.008, 19.805], [0.5, 7.386, 18.372], [9.381, 8.662, 17.943], [9.236, 5.844, 23.164], [7.52, 3.493, 19.936], [0.487, 8.427, 22.064], [2.239, 4.59, 21.586], [4.831, 1.754, 12.05], [3.968, 0.73, 19.895], [6.909, 1.939, 16.263], [7.213, 9.217, 16.098], [0.578, 2.078, 17.717], [8.34, 8.546, 13.787], [5.633, 0.875, 18.05], [6.03, 0.709, 14.003], [5.191, 9.772, 12.069], [2.971, 8.804, 12.665], [2.756, 4.735, 15.945], [5.245, 0.064, 15.933], [5.79, 0.564, 12.53], [4.406, 2.901, 15.982], [8.647, 0.649, 15.398], [4.452, 7.405, 14.934], [3.967, 8.852, 15.08], [9.246, 7.306, 12.271], [3.594, 6.634, 13.972]]}, "run_times": ["melt and quench of 2 cells with the learned potential PET-MAD, 64 runs (163 atoms): 2,156 to 5,299 s each on 4 vCPUs (AMD EPYC, Intel Xeon).", "r²SCAN relaxation, 128 runs (163 atoms): 114 to 1,486 s each on 16 vCPUs (AMD EPYC, Intel Xeon).", "HSE06 single point, 4 runs (163 atoms): 415 to 686 s each on 16 vCPUs (AMD EPYC, Intel Xeon)."]}